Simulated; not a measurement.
{"formula": "C9H3BCl4F2N2", "space_group": "P-1", "property": "Bader charges", "method": {"name": "r²SCAN+rVV10, with Bader's analysis of the density", "program": "our DFT code", "known_error": "In our tests on over 100 crystals, our DFT code's and VASP's mean charges of an element differed by 0.01 e in the median, and by about 0.3 e at most, in perchlorates, where our DFT code's match a calculation with all the electrons."}, "notes": ["Sites are numbered by element in the order of the structure's list, and are given only where an element's atoms differ by 0.05 e or more.", "A Bader charge is not an oxidation state: in a salt it's usually smaller, and in an alloy it also counts how the atoms share the space.", "Our own script averages the atoms' charges, and gives any maximum of the density on a bond between two like atoms of a non-metal or metalloid to those atoms."], "caution": "The crystal's structure or ground state is in some doubt; see the notes after the results.", "values": {"mean_charges_e": {"C": 0.28, "H": 0.15, "B": 2.43, "N": -1.5, "Cl": -0.17, "F": -0.86}, "charges_of_unlike_sites_e": {"C1": 0.46, "C2": 0.11, "C3": 0.04, "C4": 0.46, "C5": 0.53, "C6": 0.69, "C7": 0.13, "C8": 0.03, "C9": 0.09, "H1": 0.12, "H2": 0.18, "H3": 0.14, "Cl1": -0.14, "Cl2": -0.14, "Cl3": -0.19, "Cl4": -0.21}, "mean_basin_volumes_Å3": {"C": 9.4, "H": 6.2, "B": 1.2, "N": 11.8, "Cl": 29.4, "F": 16.1}}, "structure": {"cell": {"a": 7.558, "b": 8.135, "c": 11.067, "alpha": 68.74, "beta": 87.48, "gamma": 63.17}, "sites": [["C", "2i", 0.0251, 0.2131, 0.1805], ["C", "2i", 0.1105, 0.8437, 0.7508], ["C", "2i", 0.1121, 0.1809, 0.071], ["C", "2i", 0.1773, 0.8003, 0.6417], ["C", "2i", 0.1903, 0.6807, 0.4897], ["C", "2i", 0.2239, 0.3511, 0.1389], ["C", "2i", 0.238, 0.2671, 0.0453], ["C", "2i", 0.3124, 0.8431, 0.5607], ["C", "2i", 0.3189, 0.768, 0.4659], ["H", "2i", 0.0859, 0.1036, 0.0185], ["H", "2i", 0.1576, 0.6077, 0.436], ["H", "2i", 0.3918, 0.9197, 0.5712], ["B", "2i", 0.0456, 0.3756, 0.3434], ["N", "2i", 0.0969, 0.3177, 0.2209], ["N", "2i", 0.1055, 0.7006, 0.5958], ["Cl", "2i", 0.1941, 0.9744, 0.8006], ["Cl", "2i", 0.3414, 0.4807, 0.1479], ["Cl", "2i", 0.3862, 0.2726, 0.9254], ["Cl", "2i", 0.4582, 0.778, 0.3401], ["F", "2i", 0.04, 0.4198, 0.6947], ["F", "2i", 0.2184, 0.2832, 0.4317]], "relaxed_in": "r²SCAN+rVV10", "starting_structure": "a measured one from the Crystallography Open Database"}, "ground_state": {"method": "r²SCAN+rVV10", "program": "our DFT code", "energy_above_hull_meV_per_atom": 209, "magnetic_order": "none"}, "notes_on_the_results": {"notes": ["The remaining notes are on the crystal's structure and ground state.", "In our tests on crystals of molecules, so narrow a gap in r²SCAN+rVV10 was typically 25 to 40% narrower than HSE06's, which may itself be too narrow."]}, "run_times": {"this_property": ["Our DFT code, r²SCAN+rVV10 single point with Bader charges (42 atoms, 80 k-points): 53 s on 16 vCPUs (Intel Xeon)."]}}